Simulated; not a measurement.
{"formula": "Na6(PO4)2·H2O", "space_group": "C2/c", "property": "infrared spectrum", "method": {"name": "r²SCAN, from the harmonic vibrations at Γ and the Born charges", "program": "dft", "known_error": "In our tests of r²SCAN on 200 measured infrared and Raman lines of 41 crystals, half of the frequencies were within 1.6% and nine in ten within 7%, soft ones worst, but no intensity was compared with a measurement."}, "notes": ["By symmetry, the optical modes are 28Ag + 29Bg, seen in Raman spectra alone; and 27Au + 27Bu, seen in infrared spectra alone.", "The lines are at their harmonic, transverse frequencies. Stability away from Γ wasn't calculated. Only some are described one by one, mostly the strongest. Intensities are areas, averaged over directions and for a mole of the formula as it's written. A relative one has the largest as 100, and is null where symmetry forbids the line. Brackets give the direction of the field that is absorbed. Only the main shares of the kinetic energy are given. A line with no motion named may still stretch bonds.", "Harmonic stretches of bonds to H lie several per cent above the real ones.", "The remaining notes are on the crystal's structure and ground state.", "The gap in r²SCAN is typically 20 to 30% too narrow, by our tests."], "values": {"infrared_active_lines": 54, "strongest_line_cm-1": 3227, "its_intensity_km_per_mol": 2855, "total_intensity_km_per_mol": 10627, "highest_polar_longitudinal_frequency_cm-1": 3272, "lines": [{"frequency_cm-1": 55, "symmetry": "Bu (⊥ b)", "relative_intensity": 0, "raman_active": false, "kinetic_energy": "O 41%, Na 41%, P 18%"}, {"frequency_cm-1": 267, "symmetry": "Bu (⊥ b)", "relative_intensity": 12, "raman_active": false, "kinetic_energy": "Na 69%, O 24%"}, {"frequency_cm-1": 902, "symmetry": "Bu (⊥ b)", "relative_intensity": 20, "raman_active": false, "kinetic_energy": "H 86%", "motion": "turns H₂O groups"}, {"frequency_cm-1": 995, "symmetry": "Bu (⊥ b)", "relative_intensity": 41, "raman_active": false, "kinetic_energy": "O 56%, P 43%", "motion": "stretches P–O antisymmetrically"}, {"frequency_cm-1": 1014, "symmetry": "Au (∥ b)", "relative_intensity": 40, "raman_active": false, "kinetic_energy": "O 56%, P 43%", "motion": "stretches P–O antisymmetrically"}, {"frequency_cm-1": 1020, "symmetry": "Bu (⊥ b)", "relative_intensity": 24, "raman_active": false, "kinetic_energy": "O 56%, P 43%", "motion": "stretches P–O antisymmetrically"}, {"frequency_cm-1": 1045, "symmetry": "Bu (⊥ b)", "relative_intensity": 26, "raman_active": false, "kinetic_energy": "O 54%, P 43%", "motion": "stretches P–O antisymmetrically"}, {"frequency_cm-1": 3220, "symmetry": "Au (∥ b)", "relative_intensity": 14, "raman_active": false, "kinetic_energy": "H 96%", "motion": "stretches O–H symmetrically"}, {"frequency_cm-1": 3227, "symmetry": "Bu (⊥ b)", "relative_intensity": 100, "raman_active": false, "kinetic_energy": "H 92%", "motion": "stretches O–H antisymmetrically"}, {"frequency_cm-1": 3241, "symmetry": "Bg", "relative_intensity": null, "raman_active": true, "kinetic_energy": "H 92%", "motion": "stretches O–H antisymmetrically"}], "all_absorbing_lines_cm-1": [55, 65, 83, 89, 113, 122, 124, 136, 146, 152, 153, 157, 165, 174, 178, 194, 195, 204, 207, 221, 232, 236, 240, 243, 248, 256, 267, 290, 293, 320, 415, 418, 443, 445, 544, 549, 564, 573, 577, 587, 761, 902, 923, 933, 935, 995, 1014, 1020, 1021, 1045, 1095, 1646, 3220, 3227], "their_relative_intensities": [0, 0, 2, 1, 0, 0, 4, 4, 2, 2, 0, 2, 2, 1, 0, 0, 1, 2, 4, 0, 1, 9, 0, 7, 2, 2, 12, 0, 1, 1, 1, 0, 0, 0, 9, 1, 5, 5, 3, 0, 9, 20, 1, 0, 2, 41, 40, 24, 4, 26, 2, 2, 14, 100]}, "structure": {"cell": {"a": 9.544, "b": 5.396, "c": 16.846, "beta": 102.96}, "sites": [["Na", "8f", -0.0011, 0.0948, 0.0983], ["Na", "8f", 0.1485, 0.3316, 0.7845], ["Na", "8f", 0.1837, 0.4731, 0.952], ["H", "8f", 0.0834, 0.1513, 0.2717], ["P", "8f", 0.1576, 0.3872, 0.6132], ["O", "4e", 0, 0.0425, 0.25], ["O", "8f", 0.0314, 0.4785, 0.6487], ["O", "8f", 0.1015, 0.2332, 0.5351], ["O", "8f", 0.2454, 0.3884, 0.0936], ["O", "8f", 0.2428, 0.2819, 0.3238]], "relaxed_in": "r²SCAN", "starting_structure": "a measured one from the Crystallography Open Database"}, "ground_state": {"method": "r²SCAN", "program": "dft", "energy_above_hull_meV_per_atom": 0, "magnetic_order": "none"}, "notes_on_the_results": {"notes": ["The Born charges, as means over directions and each element's atoms, are 1.07 for Na, 0.65 for H, 3.00 for P and −1.52 for O."]}, "run_times": {"this_property": ["r²SCAN DFPT Γ-point phonons, permittivity and Born charges with their ground state (38 atoms, 24 k-points): 48 min on 16 vCPUs (Intel Xeon)."]}}